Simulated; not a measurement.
{"formula": "SrZnTi2O6", "space_group": "C2/c", "property": "surface energy and band edges", "of": {"face": "(0 0 1)", "termination": "half a plane of O, with half a plane of O at 0.61 Å, Ti at 1.25 Å, O at 1.34 Å, SrZn at 1.69 Å, O at 2.03 Å, Ti at 2.12 Å, 2 O at 2.81 Å, 2 O at 3.41 Å and Ti at 4.09 Å beneath it as cut"}, "method": {"name": "r²SCAN on a slab, with HSE06 for the band edges that are marked so", "program": "dft", "known_error": "In our tests on ten faces, ionisation energies were on average 0.4 eV off in HSE06 and 0.8 in r²SCAN, and up to 1.1 and 1.7 too low (MgO), and seven faces' affinities 0.3 and 0.4 eV off on average, and up to 0.9 and 1.2; the surface energy is untested."}, "notes": ["The cut isn't flat, but goes round some atoms.", "The cut breaks 7.8 Ti–O (1.92 to 2.26 Å), 3.9 Sr–O (2.51 Å) and 3.9 Zn–O (1.92 Å) bonds per nm², for the two new faces together.", "The slab is bare and stoichiometric. A learned potential (PET-OMat) chose its cut and starting positions, from which r²SCAN relaxed it, with its middle held. A reconstruction may have been missed.", "The remaining notes are on the crystal's structure and ground state.", "In a wide-gap oxide of Ti, V, Nb, Ta, Mo or W, the gap in r²SCAN is typically 0 to 15% below the measured edge of absorption, by our tests."], "caution": "Some of these results are doubtful; see the notes after them.", "values": {"surface_energy_J_per_m2": 0.84, "ionisation_energy_eV": 6.4, "electron_affinity_eV": 2.65, "ionisation_energy_hse06_eV": 7.2, "electron_affinity_hse06_eV": 2.18, "gap_at_face_eV": 3.75, "tensile_surface_stress_averaged_over_directions_N_per_m": 0.7, "outer_atoms_move_out_from_slab_middle_A": {"O": -0.95}}, "structure": {"cell": {"a": 9.247, "b": 11.028, "c": 6.262, "beta": 114.74}, "sites": [["Sr", "4e", 0, 0.1061, 0.25], ["Zn", "4e", 0, 0.7973, 0.25], ["Ti", "8f", 0.146, 0.4212, 0.1734], ["O", "8f", 0.0958, 0.2713, 0.06], ["O", "8f", 0.1181, 0.4558, 0.4535], ["O", "8f", 0.1379, 0.0808, 0.6889]], "relaxed_in": "r²SCAN", "starting_structure": "a calculated one from the Alexandria database", "slab": {"atoms": 60, "thickness_A": 17.1, "surface_cell": {"a": 7.2, "b": 7.2, "gamma": 100.0}}}, "ground_state": {"method": "r²SCAN", "program": "dft", "energy_above_hull_meV_per_atom": 69, "magnetic_order": "none"}, "notes_on_the_results": {"notes": ["Relaxing forms new Ti–O bonds of 1.89 Å in place of severed ones.", "It moves O atoms by up to 2.1 Å, so the values are of a face that has rearranged, and may no longer end as it was cut."]}, "run_times": {"this_property": ["The learned potential PET-OMat, first guess at the structure, which DFT may not use (20 atoms): 11 s on 4 vCPUs (AMD EPYC).", "The learned potential PET-OMat, screening and relaxations of candidate slabs, 3 runs (at most 128 atoms): from 92 s (1 face) to 13 min (14 faces) on 16 vCPUs, summing to 17 min.", "r²SCAN relaxation in a fixed cell, 6 runs (cell with vacuum): from 19 s (40 atoms, 9 k-points, 8 steps) to 71 s (60 atoms, 9 k-points, 7 steps) on 16 vCPUs, summing to 3.6 min.", "r²SCAN single point, 6 runs (cell with vacuum): from 12 s to 22 s (both of those: 40 atoms, 12 k-points) on 16 vCPUs, summing to 95 s.", "r²SCAN single point, 6 runs: from 11 s (20 atoms, 45 k-points) to 45 s (40 atoms, 4 k-points, cell with vacuum) on 4 vCPUs (Intel Xeon), summing to 3.0 min.", "r²SCAN single point with band energies, 3 runs (60 atoms, bands at 20 k-points, cell with vacuum): from 29 s to 50 s (both of those: 12 k-points) on 16 vCPUs, summing to 1.9 min.", "r²SCAN single point with band energies, 2 runs (20 atoms, bands at 1 k-point): 10 s (3×3×3 k-mesh) and 12 s (24 k-points) on 4 vCPUs (Intel Xeon).", "HSE06 single point with band energies (20 atoms, 3×3×3 k-mesh, bands at 4 k-points): 24 s on 16 vCPUs (Intel Xeon).", "HSE06 single point, 3 runs (40 atoms, 4 k-points, cell with vacuum): 29 to 66 s each on 16 vCPUs, summing to 2.3 min.", "Together these used 7.5 vCPU-hours.", "These runs were for 3 cuts of its faces together."]}}